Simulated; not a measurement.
{"formula": "ScVB4", "space_group": "P6/mmm", "property": "orbital make-up of the electronic states", "method": {"name": "r²SCAN, with Löwdin's projections of the states", "program": "our DFT code", "known_error": "In our tests on 61 crystals, our DFT code and VASP agreed within 0.05 eV on a centre and 1 point on a share nine times in ten, but another choice of orbitals often changes a share by 10 to 60% of itself, and typically moves a centre by 0.1 eV, or by 0.3 for an early metal's d and 0.7 for a metal's p."}, "notes": ["Our DFT code projects the states on free atoms' orbitals, made orthogonal by Löwdin's method, and our own script averages over energy, so counts and shares are approximate.", "A shell's centre is the mean energy of the middle 80% of its filled states, over all its element's atoms, and its marks are the means around their 10% and 90% points. Its count includes its share of the bonds, so a formally empty shell has one too.", "Energies are from the Fermi level, and states are counted down to −17 eV. A shell may have gaps between its marks, so its centre is a mean and needn't be a level. Weight in a distant band can pull a mark far out, and the centre too.", "Densities of states are of both spins, and are converged to about 5%, except beside narrow peaks and in dips. Those at the Fermi level are averaged over about 0.1 eV, so beside a steep edge they take in its tail.", "The rest of the states lies in shells that aren't named, such as most elements' outer s, or in no orbital, as between the atoms. Most metals' empty p shells aren't projected on, so their neighbours' counts and shares take in part of that weight.", "The d shell of Sc is wide enough to take in part of the neighbours' states, so its weight in the filled states and at the Fermi level can be too high."], "structure": {"cell": {"a": 3.03, "c": 6.617}, "sites": [["Sc", "1a", 0, 0, 0], ["V", "1b", 0, 0, 0.5], ["B", "4h", "1/3", "2/3", 0.2698]], "relaxed_in": "r²SCAN", "starting_structure": "a calculated one, made by putting other elements into a structure from the Materials Project or the Crystallography Open Database and relaxing it with the learned potential PET-OMat"}, "values": {"filled_shells": {"Sc 3d": {"electrons_per_atom": 2.0, "centre_eV": -2.86, "lower_mark_eV": -8.6, "upper_mark_eV": -0.7}, "V 3d": {"electrons_per_atom": 3.8, "centre_eV": -3.12, "lower_mark_eV": -7.5, "upper_mark_eV": -0.7}, "B 2p": {"electrons_per_atom": 2.6, "centre_eV": -5.05, "lower_mark_eV": -9.8, "upper_mark_eV": -2.3}}, "states_at_the_fermi_level_per_eV_per_atom": 0.21, "mean_states_per_eV_per_atom_in_ranges_from_the_fermi_level": {"−1.5 to 0 eV": 0.24, "−0.3 to 0 eV": 0.14, "0 to 0.3 eV": 0.22, "0 to 1.5 eV": 0.46}, "shares_at_the_fermi_level_percent": {"V 3d": 57, "B 2p": 21, "Sc 3d": 20, "the rest": 3}, "states_at_the_fermi_level_per_eV_per_atom_of_its_element": {"Sc 3d": 0.25, "V 3d": 0.71, "B 2p": 0.064}}, "ground_state": {"method": "r²SCAN", "program": "our DFT code", "energy_above_hull_meV_per_atom": 0, "magnetic_order": "none"}, "notes_on_the_results": {"notes": ["Within 1.5 eV of the Fermi level the density of states, per eV and atom and averaged over about 0.1 eV, is highest (0.85) at +1.35 eV. Within 1.5 eV of the Fermi level it is lowest (0.12) at −0.25 eV."]}, "run_times": {"this_property": ["Our DFT code, r²SCAN single point with density of states (6 atoms, 1,014 k-points, 6,250-point k-mesh for the density of states): 14 s on 4 vCPUs (AMD EPYC)."]}}